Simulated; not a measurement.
{"formula": "C9H18Cl4N3O2P3", "space_group": "P-1", "property": "refractive index and optical absorption", "method": {"name": "r²SCAN+rVV10 by independent particles, moved to HSE06's gap, without excitons, local fields, phonons or spin–orbit coupling", "program": "dft", "known_error": "In our tests on three crystals of molecules or rare-gas atoms the refractive index was 6 to 9% too high, partly because their relaxed cells are denser than the measured ones."}, "notes": ["The onsets rest on HSE06's gap, which is too narrow in such crystals, and leave out excitons, which lower a real edge and so take back much of that error, or reverse it. In our two tests, that gap lay 0.3 and 0.4 eV above the measured edge of absorption.", "Coordinates of k are in the reciprocal axes of the conventional cell.", "The remaining notes are on the crystal's structure and ground state.", "In a crystal of molecules, the gap in r²SCAN+rVV10 was typically 35 to 45% narrower than by G₀W₀ in our tests."], "structure": {"cell": {"a": 8.123, "b": 8.941, "c": 12.673, "alpha": 83.34, "beta": 84.74, "gamma": 71.04}, "sites": [["C", "2i", 0.0796, 0.0998, 0.2235], ["C", "2i", 0.0892, 0.0512, 0.1101], ["C", "2i", 0.1084, 0.8084, 0.7425], ["C", "2i", 0.151, 0.3614, 0.1552], ["C", "2i", 0.1638, 0.9554, 0.3009], ["C", "2i", 0.188, 0.2116, 0.2322], ["C", "2i", 0.2674, 0.5828, 0.0731], ["C", "2i", 0.274, 0.9771, 0.0637], ["C", "2i", 0.2996, 0.432, 0.1485], ["H", "2i", 0.02, 0.1557, 0.0585], ["H", "2i", 0.0162, 0.9676, 0.111], ["H", "2i", 0.0303, 0.4509, 0.1799], ["H", "2i", 0.1177, 0.7814, 0.6599], ["H", "2i", 0.1531, 0.6975, 0.7932], ["H", "2i", 0.1366, 0.9852, 0.3833], ["H", "2i", 0.1331, 0.3352, 0.0755], ["H", "2i", 0.1547, 0.6773, 0.1021], ["H", "2i", 0.1717, 0.2449, 0.3141], ["H", "2i", 0.2422, 0.5624, -0.0065], ["H", "2i", 0.2723, 0.9431, 0.9839], ["H", "2i", 0.3042, 0.9155, 0.2847], ["H", "2i", 0.3187, 0.4574, 0.2283], ["H", "2i", 0.3254, 0.1418, 0.2207], ["H", "2i", 0.3504, 0.0585, 0.0579], ["H", "2i", 0.3433, 0.8703, 0.1124], ["H", "2i", 0.3797, 0.6255, 0.0652], ["H", "2i", 0.4213, 0.3426, 0.1233], ["P", "2i", 0.022, 0.23, 0.6269], ["P", "2i", 0.2939, 0.2654, 0.7215], ["P", "2i", 0.3032, 0.9828, 0.6574], ["O", "2i", 0.1098, 0.8176, 0.2879], ["O", "2i", 0.2331, 0.8907, 0.7556], ["N", "2i", 0.1048, 0.3411, 0.6791], ["N", "2i", 0.1543, 0.0761, 0.5783], ["N", "2i", 0.4004, 0.0861, 0.7058], ["Cl", "2i", 0.1249, 0.6355, 0.4888], ["Cl", "2i", 0.2793, 0.2983, 0.8775], ["Cl", "2i", 0.4422, 0.4017, 0.662], ["Cl", "2i", 0.4789, 0.8154, 0.5774]], "relaxed_in": "r²SCAN+rVV10", "starting_structure": "a measured one from the Crystallography Open Database"}, "values": {"refractive_index_at_long_wavelengths": 1.65, "electronic_permittivity": 2.71, "refractive_index_at_589_nm": 1.66, "refractive_index_at_589_nm_by_polarisation": {"at 41° from a": 1.65, "at 52° from b": 1.66, "at 43° from c": 1.67}, "birefringence_at_long_wavelengths": 0.022, "birefringence_at_589_nm": 0.023, "abbe_number": 57, "onset_of_direct_absorption_at_1_per_μm_eV": 5.91, "onset_above_band_gap_eV": 0.05, "onset_of_direct_absorption_at_10_per_μm_eV": 7.47, "direct_absorption_at_589_nm_per_μm": 0, "efficiency_of_an_ideal_solar_cell_0.5_μm_thick_by_direct_absorption_percent": 0.0}, "ground_state": {"method": "r²SCAN+rVV10", "program": "dft", "energy_above_hull_meV_per_atom": 165, "magnetic_order": "none"}, "notes_on_the_results": {"notes": ["Every transition is moved up by 1.05 eV, which makes the least direct gap 5.86 eV, as in HSE06. That is also its band gap.", "The transition across r²SCAN+rVV10's least direct gap, at a point near k = (0.09, 0.04, −0.12), is forbidden or nearly so: its Kane energy 2|p|²/m is under 0.01 eV. The first transition at that point whose mean Kane energy is 1 eV or more lies 1.95 eV higher.", "Some polarisation reaches 1 per μm at 5.88 eV, and at 6.42 eV all of them do, a spread of 0.54 eV. The first polarisation lies at 25° from c and the last at 31° from c, 40° apart. In between, the strongest absorption falls back to 0.45 per μm, at 6.26 eV.", "Up to 13 eV, the mean ε₂, smoothed by 0.1 eV, has peaks of 3.9 at 10.9 eV and 3.9 at 12.3 eV."]}, "run_times": {"this_property": ["HSE06 single point with band energies (78 atoms, 8 k-points, bands at 6 k-points): 56 s on 32 vCPUs (Intel Xeon).", "r²SCAN+rVV10 single point with independent-particle optics (78 atoms, 24 k-points, 12-point k-mesh for the optics, 324 bands, k·p interpolation between the k-points): 2.1 min on 16 vCPUs (Intel Xeon).", "r²SCAN+rVV10 single point with independent-particle optics (78 atoms, 24 k-points, 1 k-point for the optics, 132 empty bands): 44 s on 16 vCPUs (AMD EPYC).", "Together these used 76 vCPU-minutes."]}}